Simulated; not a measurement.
{"formula": "LuGa(BO3)2", "space_group": "R-3", "property": "orbital make-up of the electronic states", "method": {"name": "r²SCAN, with Löwdin's projections of the states", "program": "our DFT code", "known_error": "In our tests on 61 crystals, our DFT code and VASP agreed within 0.05 eV on a centre and 1 point on a share nine times in ten, but another choice of orbitals often changes a share by 10 to 60% of itself, and typically moves a centre by 0.1 eV, or by 0.3 for an early metal's d and 0.7 for a metal's p."}, "notes": ["Our DFT code projects the states on free atoms' orbitals, made orthogonal by Löwdin's method, and our own script averages over energy, so counts and shares are approximate.", "A shell's centre is the mean energy of the middle 80% of its filled states, over all its element's atoms, and its marks are the means around their 10% and 90% points. Its count includes its share of the bonds, so a formally empty shell has one too.", "What a shell has below the lowest energy that is counted, as in the 2s bands of N, O and F, is left out, so its count can be short.", "Energies are from the valence-band top, and states are counted down to −12 eV, or −17 for Ga 4s. A shell may have gaps between its marks, so its centre is a mean and needn't be a level. Weight in a distant band can pull a mark far out, and the centre too.", "The shares of the highest filled and the lowest empty state are means over any states that are degenerate with them. Those within 0.3 eV can differ, since a flatter band nearby can outweigh that state.", "The d shell of Lu is wide enough to take in part of the neighbours' states, so its weight in the filled states can be too high.", "r²SCAN puts Lu's filled 4f levels too high, so their centre is too shallow, and their share of the highest filled states can be too high.", "These states are calculated without spin–orbit coupling, which would split Lu 4f.", "The remaining notes are on the crystal's structure and ground state.", "The gap in r²SCAN is typically 20 to 30% too narrow, by our tests."], "caution": "Some of these results are doubtful; see the notes after them.", "structure": {"cell": {"a": 4.729, "c": 15.267}, "sites": [["Lu", "3a", 0, 0, 0], ["Ga", "3b", 0, 0, 0.5], ["B", "6c", 0, 0, 0.2407], ["O", "18f", 0.0256, 0.303, 0.2436]], "relaxed_in": "r²SCAN", "starting_structure": "a calculated one, made by putting other elements into a structure from the Materials Project or the Crystallography Open Database and relaxing it with the learned potential PET-OMat"}, "values": {"filled_shells": {"Lu 5d": {"electrons_per_atom": 1.1, "centre_eV": -3.21, "lower_mark_eV": -6.0, "upper_mark_eV": -1.0}, "Lu 4f": {"electrons_per_atom": 14.0, "centre_eV": -1.79, "lower_mark_eV": -2.2, "upper_mark_eV": -1.3}, "Ga 4s": {"electrons_per_atom": 0.5, "centre_eV": -6.44, "lower_mark_eV": -7.4, "upper_mark_eV": -2.7}, "Ga 4p": {"electrons_per_atom": 0.8, "centre_eV": -4.46, "lower_mark_eV": -6.3, "upper_mark_eV": -1.8}, "B 2p": {"electrons_per_atom": 1.0, "centre_eV": -4.45, "lower_mark_eV": -5.9, "upper_mark_eV": -2.3}, "O 2p": {"electrons_per_atom": 4.9, "centre_eV": -2.77, "lower_mark_eV": -5.9, "upper_mark_eV": -0.5}}, "shares_within_0.3_eV_of_the_valence_band_top_percent": {"O 2p": 91, "Lu 4f": 6, "Lu 5d": 1, "B 2p": 1, "the rest": 2}, "shares_within_0.3_eV_of_the_conduction_band_bottom_percent": {"Ga 4s": 30, "O 2p": 9, "B 2p": 5, "Lu 5d": 3, "Ga 4p": 1, "the rest": 53}, "shares_of_the_highest_filled_state_percent": {"O 2p": 91, "Lu 4f": 6, "the rest": 2}, "shares_of_the_lowest_empty_state_percent": {"Ga 4s": 27, "O 2p": 6, "B 2p": 1, "Lu 5d": 1, "the rest": 64}}, "ground_state": {"method": "r²SCAN", "program": "our DFT code", "energy_above_hull_meV_per_atom": 4, "magnetic_order": "none"}, "notes_on_the_results": {"notes": ["The rest of the states lies in shells that aren't named, such as most elements' outer s, or in no orbital, as between the atoms. At the conduction-band bottom it is so large that the named shells are a poor description. Most metals' empty p shells aren't projected on, so their neighbours' counts and shares take in part of that weight."]}, "run_times": {"this_property": ["Our DFT code, r²SCAN single point with density of states (10 atoms, 7×7×7 k-mesh, 14×14×14 k-mesh for the density of states): 11 s on 16 vCPUs (Intel Xeon)."]}}